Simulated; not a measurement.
{"formula": "Ag3RuF6", "space_group": "P2_1/c", "property": "relaxed structure and formation energy", "method": {"name": "r²SCAN", "program": "dft", "known_error": "On oxides and halides in our tests, it missed measured formation enthalpies by 0.07 eV per atom and volumes by 1% on average. Its competing phases and elements may have used any of our builds. Put on one zero, their energies agreed within 0.13 meV per atom in nine of ten, but about one magnetic run in fifty ended in another state."}, "notes": ["The hull is built from a list of measured and predicted phases of these elements, in the same method. Most of those were relaxed by a learned potential and then loosely by DFT, which in a few left the potential's cell as it was.", "In our tests the cohesive energies of 22 transition metals missed by 0.4 eV per atom on average, and a compound carries its elements' errors in proportion.", "A label such as Ag1 counts that element's sites, in the structure's order.", "The formation energy is relative to fcc Ag, hcp Ru and F₂ molecules.", "Our list of phases has no other structure of this formula, so none was compared.", "The calculation leaves out spin–orbit coupling, which is strong on Ru, and can change or remove the moments, and with them the order and any gap.", "r²SCAN can choose the wrong magnetic order, or give one to a crystal that really has none."], "caution": "Some of these results are doubtful; see the notes after them.", "structure": {"cell": {"a": 5.858, "b": 6.105, "c": 9.23, "beta": 121.02}, "sites": [["Ag", "2a", 0, 0, 0], ["Ag", "4e", 0.196, 0.0811, 0.74], ["Ru", "2d", 0.5, 0, 0.5], ["F", "4e", 0.1595, 0.1643, 0.4436], ["F", "4e", 0.2756, 0.7327, 0.4268], ["F", "4e", 0.4158, 0.0502, 0.2652]], "relaxed_in": "r²SCAN", "before_relaxation": {"source": "a calculated one from the Alexandria database", "space_group": "P2_1/c", "cell": {"a": 6.062, "b": 5.958, "c": 10.172, "beta": 123.73}, "sites": [["Ag", "2a", 0, 0, 0], ["Ag", "4e", 0.2102, 0.0722, 0.7356], ["Ru", "2d", 0.5, 0, 0.5], ["F", "4e", 0.1627, 0.1761, 0.4348], ["F", "4e", 0.2673, 0.7252, 0.4261], ["F", "4e", 0.418, 0.0438, 0.2803]]}}, "values": {"formation_energy_eV_per_atom": -1.463, "energy_above_hull_meV_per_atom": 41, "cohesive_energy_eV_per_atom": 3.48, "band_gap_eV": 0.4, "gap_is_direct": false, "least_direct_gap_eV": 0.43, "density_g_per_cm3": 6.32, "volume_Å3_per_atom": 14.14, "magnetic_order": "ferromagnetic", "kind_of_order_is_decided_in_this_method": false, "net_moment_μB_per_formula_unit": 1.0, "dimensions_of_bonding": 3, "is_polar": false, "nearest_neighbours_Å": {"Ru–F": 1.98, "Ag–F": 2.41}, "neighbours": {"Ag1": "6 F (4 at 2.42 and 2 at 2.49 Å) and 4 Ag (2 at 3.18 and 2 at 3.19 Å) [AgF₆ octahedron, angles 79 to 101°]", "Ag2": "7 F at 2.41 to 2.68 Å and 2 Ag at 3.18 and 3.19 Å [1 more F at 3.18 Å]", "Ru": "6 F (4 at 1.98 and 2 at 2.05 Å) [RuF₆ octahedron, angles 86 to 94°]", "F1": "1 Ru at 2.05 Å and 4 Ag at 2.41 to 2.68 Å", "F2": "1 Ru at 1.98 Å and 3 Ag (1 at 2.46, 1 at 2.49 and 1 at 2.63 Å)", "F3": "1 Ru at 1.98 Å and 3 Ag (1 at 2.42, 1 at 2.43 and 1 at 2.54 Å)"}, "shortest_distances_of_other_pairs_Å": {"Ag–Ru": 3.33}, "lowest_mixture_of_other_formulas": [{"formula": "Ag2RuF6", "space_group": "P4_2/mnm", "share_of_atoms": 0.81, "formation_energy_eV_per_atom": -1.669, "structure_is_from": "OQMD"}, {"formula": "Ag2F", "space_group": "P-3m1", "share_of_atoms": 0.18, "formation_energy_eV_per_atom": -0.847, "structure_is_from": "the Materials Project"}, {"formula": "Ru", "share_of_atoms": 0.01}], "energy_above_that_mixture_meV_per_atom": 41}, "notes_on_the_results": {"notes": ["DFT reaches this structure both by itself and after a learned potential has taken the relaxation's first steps. No distortion of lower symmetry was looked for, except any that an order of spins or orbitals brings, so the crystal may be unstable against one.", "The lowest orders that were compared lie within 1 meV per magnetic atom of each other, so in this method the crystal would order only below about 10 K, if at all, unless other pairs of spins couple more strongly.", "Through its 6 F, Ag1 shares faces with 2 Ag, edges with 2 Ag, and corners with 4 Ag (Ag–F–Ag 113 to 114°) and 6 Ru. Through its 7 F, Ag2 shares a face with 1 Ag, edges with 4 Ag and 3 Ru, and corners with 6 Ag and 1 Ru. Through its 6 F, Ru shares edges with 6 Ag, and corners with 8 Ag.", "The magnetic order is undecided, since the lowest states are too close to rank with confidence.", "The band gap runs from the top of the valence bands at Γ in the minority spin to the bottom of the conduction bands at Γ in the other. The least direct gap within one spin lies at Γ.", "Without a U, the gap in r²SCAN of a compound with moments on an open d shell can be several times too narrow."]}, "run_times": {"relaxation_and_ground_state": ["The learned potential PET-MAD, first guess at the structure, which DFT may not use (20 atoms): 11 s on 4 vCPUs (AMD EPYC).", "r²SCAN single point, 3 runs (20 atoms): from 14 s (72 k-points, light settings) to 49 s (36 k-points, spin-polarised) on 4 vCPUs (AMD EPYC), summing to 99 s.", "r²SCAN single point, 23 runs (spin-polarised): from 10 s (20 atoms, 72 k-points, light settings) to 79 s (40 atoms, 72 k-points) on 16 vCPUs (AMD EPYC), summing to 11 min.", "r²SCAN relaxation, 5 runs (spin-polarised): from 14 s (20 atoms, 36 k-points, 2 steps) to 2.1 min (40 atoms, 32 k-points, 12 steps) on 16 vCPUs (AMD EPYC), summing to 4.8 min.", "r²SCAN single point with band energies, 2 runs (20 atoms, 144 k-points, spin-polarised): 20 s (bands at 5 k-points) and 40 s (bands at 160 k-points) on 16 vCPUs (AMD EPYC).", "Together these used 4.6 vCPU-hours."]}}